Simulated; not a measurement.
{"property": "core-level binding energies and their shifts (XPS)", "surface": "Si(100)-(2×1), with one F on each dimer atom", "species": "AlMe3 (trimethylaluminium), adsorbed whole. Its Al is bonded to 1 F of the surface.", "structure_from": "r²SCAN+rVV10 in our DFT code relaxed it, after a search with a learned potential. It's the lowest structure found in which the adsorbate stays whole, but the search also met a lower product of a reaction. In that functional it lies at -0.63 eV from the clean slab and the free adsorbate.", "series": ["Core levels after adsorption of the methylaluminium chlorides on Si(100)-(2×1), with one F on each dimer atom, changing the number of Cl", "Core levels after adsorption of compounds of Al on Si(100)-(2×1), with one F on each dimer atom, changing the ligands", "Core levels after adsorption of the compounds MMe3 on Si(100)-(2×1), with one F on each dimer atom, changing the central atom M", "Core levels after adsorption of AlMe3 on Si(100), changing how the surface is ended"], "slab": "The slab was cut from the bulk crystal, with 7 atomic layers and an H-capped back. The lowest 2 layers and their H are held. Here its cell has 56 Si, 25 H, 8 F, Al and 3 C in all, on 1.18 nm², which makes 0.85 of the added species per nm².", "definition": "A binding energy is the energy that takes one electron out of that atom's core shell, with the other electrons relaxed and the nuclei held, as in the main line of an X-ray photoelectron spectrum (XPS). It counts from the clean face's vacuum level, with the substrate's own lines held where they are on the clean face, as spectra are aligned in practice. A measured spectrum counts from the sample's Fermi level, and so lies several eV lower, so it's the distances between the lines here, the substrate's included, that compare with one. A shift is this line less the other, so that a positive one is a higher binding energy. Its initial-state part is the change in the depth of the shell's Kohn–Sham level without a hole, and its final-state part is the rest, which is negative where the hole is better screened. Satellites, multiplets and vibrations are left out.", "method": "Plane-wave PAW DFT in VASP 6.6.1, in r²SCAN, HSE06 and PBEsol, all on that one structure, with a cutoff of 450 eV, real-space projectors, Gaussian smearing of 0.05 eV, a shifted 2×2 mesh, and the Coulomb kernel cut off across the vacuum. The PAW files are Si_GW, H, F, Al_GW and C. Each energy is the difference of two self-consistent total energies, with and without the hole (ΔSCF). The hole is spherical and has no spin, and the rest of the core is frozen. The runs have no spin. The electron leaves the slab. Our own classical correction turns the thin slab, with a hole in every cell, into a thick solid with one hole. It treats the hole as a charge in a layered dielectric (after Komsa and Pasquarello, Phys. Rev. Lett. 110, 095505, 2013), whose permittivity is the slab's own answer to a field in r²SCAN. With a hole the bands' fillings are held, with few or no empty bands, so VASP's warnings of too few bands and of their order are expected. The energy is minimised until a step gains under 3 meV, or for at most 16 steps (twice, if those still gain over 30), in PBEsol from the ground state's orbitals, and then in each other functional from the last one's. That aims at the state which grows out of the ground state, though where the hole pulls an empty level down, electrons can drift into it. HSE06 took one point of that mesh, plus r²SCAN's change from there to the whole mesh. Charges are Bader's, from critic2, and count the hole's own. They're only a rough guide to a shift, since a hole makes its atom's basin swell, and the border between two atoms of one element moves easily. So a species' gain of Bader electrons overstates what the hole draws from the slab, most of all where its atom is bonded to the surface. A bond here is a distance within about 0.4 Å of the sum of two covalent radii.", "scale": "The calculation gives only differences, so each functional is made to match one measured line of each element, which no shift depends on: Al 2p3/2 at 72.7 eV from the Fermi level in aluminium (as given by Preobrajenski et al., 2021), with HSE06 made to match r²SCAN on AlCl3 gas instead; C 1s at 290.84 eV in CH4 gas (as given by Wang and Chong, 2025); F 1s at 694.31 eV in HF gas (as given by Beach, 1985); Si 2p3/2 at 107.1 eV in SiH4 gas (our estimate from the 107.3 eV that Ozaki et al., 2016 give for Si 2p, which we take for the doublet's centre). ", "known_errors": "Our lab check was on bare and ended faces of Si, Ge, diamond and SiC, small organic molecules on Si and Ge, and bare III–V faces. r²SCAN missed 31 measured shifts between two lines of one element in one sample by 0.12 eV on average, or 25% of their mean size (HSE06 by 0.12 eV and PBEsol by 0.14 eV), and by 0.6 at most, and had the right sign in 24 of the 25 of 0.2 eV or more. It missed 6 distances between lines of unlike elements by 0.17 eV on average, or 0.06% (HSE06 by 0.16 eV and PBEsol by 0.24 eV), and by 0.3 at most. In a change of those from one species or surface to another it missed by 0.23 eV, or 25% of the changes' mean size. That met our own marks. It had no case like this one, with such a species on this sort of substrate, so these values' errors may be larger. The scale of Al is set in a metallic crystal, and carries over to other materials less well. On such scales r²SCAN's binding energies of gases were off from measurements by -0.1 to +0.1 eV for Sn, -1.2 to -0.3 eV for Ti, -1.1 to -0.3 eV for Cr, +0.3 to +0.4 eV for Fe and +0.2 to +0.9 eV for Co (at most 0.3%), and no other element was tested. A distance between such a line and another element's has that error too, and shifts between like compounds should be surer. On the molecules by which we chose the PAW files, r²SCAN's shifts differed on average from those of all-electron PySCF, whose whole core relaxes, by 0.15 eV for Al (6%; 6 molecules; 0.09 eV in the final-state part alone), 0.05 eV for C (1%; 10 molecules; 0.03 eV in the final-state part alone), 0.03 eV for F (3%; 8 molecules; 0.01 eV in the final-state part alone) and 0.18 eV for Si (7%; 6 molecules; 0.11 eV in the final-state part alone). In tests on a few insulators and semiconductors, a line moved by 0.03 eV on average and 0.16 at most with the holes twice as far apart, at the same coverage (21 holes, in PBEsol); by 0.03 eV on average and 0.10 at most with a thicker slab (9 holes, in PBEsol); by 0.01 eV on average and 0.08 at most with a finer k-mesh (15 holes, in PBEsol); by 0.03 eV on average and 0.13 at most with a cutoff of 600 eV and exact projectors (9 holes, in r²SCAN). No shift of a surface species from a free molecule was checked against measurements, and such a one also has the error of the face's vacuum level. The lines are for this coverage, and include the field of the species in the other cells. In three PBEsol tests outside metals, a quarter of the coverage moved a line by 0.14 to 0.37 eV, or 14 to 27% of the species' change to the vacuum level. A line also depends on its structure: bonds 0.02 Å shorter moved one molecule's Hf 4f by 0.22 eV.", "substrate": {"about": "Its own lines are of a hole on one atom near the clean slab's middle, which is only 6 Å under its outermost atoms, moved by their initial-state shifts to the mean of that element's atoms there.", "binding_energy_eV": {"Si 2p3/2": {"r²SCAN": 105.54, "HSE06": 105.72, "PBEsol": 105.63}}, "standard_deviation_of_those_atoms'_levels_in_r²SCAN_eV": {"Si": 0.11}, "electronic_permittivity_in_the_slab's_middle_in_r²SCAN": 11.3, "change_of_the_vacuum_level_from_the_clean_face's_in_r²SCAN_eV": 0.01}, "lines": [{"line": "Al 2p3/2", "atom": "Al1", "which_is": "Al in AlMe3, bonded to 3 C, and to F of the surface", "atoms_like_it_with_itself": 1, "bond_lengths_ang": {"C": [1.95, 1.97, 1.97], "surface F": [2.07]}, "height_over_the_clean_face's_outermost_heavy_atom_ang": 1.3, "binding_energy_eV": {"r²SCAN": 78.1, "HSE06": 78.04, "PBEsol": 78.01}, "shifts": [{"from": "free AlMe3's Al bonded to 3 C", "eV": {"r²SCAN": -1.24, "HSE06": -1.26, "PBEsol": -1.31}, "initial-state_part_in_r²SCAN_eV": 0.26, "final-state_part_in_r²SCAN_eV": -1.5}], "in_r²SCAN": {"bader_charge_without_and_with_the_hole_e": [2.3, 2.37], "species'_gain_of_bader_electrons_with_the_hole": 0.14, "correction_for_the_hole's_images_already_included_eV": 3.06}}, {"line": "C 1s", "atom": "C2", "which_is": "C in AlMe3, bonded to 3 H and Al", "atoms_like_it_with_itself": 1, "bond_lengths_ang": {"H": [1.09, 1.09, 1.09], "Al": [1.95]}, "height_over_the_clean_face's_outermost_heavy_atom_ang": 3.0, "binding_energy_eV": {"r²SCAN": 288.44, "HSE06": 288.46, "PBEsol": 288.52}, "shifts": [{"from": "free AlMe3's C bonded to 3 H and Al", "eV": {"r²SCAN": -1.01, "HSE06": -1.02, "PBEsol": -1.03}, "initial-state_part_in_r²SCAN_eV": 0.04, "final-state_part_in_r²SCAN_eV": -1.05}], "in_r²SCAN": {"bader_charge_without_and_with_the_hole_e": [-0.75, -1.38], "species'_gain_of_bader_electrons_with_the_hole": 0.09, "correction_for_the_hole's_images_already_included_eV": 3.41}}, {"line": "C 1s", "atom": "C3", "which_is": "C in AlMe3, bonded to 3 H and Al", "atoms_like_it_with_itself": 2, "bond_lengths_ang": {"H": [1.09, 1.09, 1.1], "Al": [1.97]}, "height_over_the_clean_face's_outermost_heavy_atom_ang": 0.6, "binding_energy_eV": {"r²SCAN": 288.22, "HSE06": 288.25, "PBEsol": 288.25}, "shifts": [{"from": "free AlMe3's C bonded to 3 H and Al", "eV": {"r²SCAN": -1.24, "HSE06": -1.23, "PBEsol": -1.29}, "initial-state_part_in_r²SCAN_eV": 0.45, "final-state_part_in_r²SCAN_eV": -1.69}], "in_r²SCAN": {"bader_charge_without_and_with_the_hole_e": [-0.73, -1.35], "species'_gain_of_bader_electrons_with_the_hole": 0.11, "range_of_the_like_atoms'_initial-state_shifts_from_this_one_eV": [0.0, 0.06], "correction_for_the_hole's_images_already_included_eV": 2.88}}, {"line": "F 1s", "atom": "F4", "which_is": "surface F bonded to Si, and to Al of the species", "atoms_like_it_with_itself": 1, "bond_lengths_ang": {"Si": [1.66], "species Al": [2.07]}, "height_over_the_clean_face's_outermost_heavy_atom_ang": 0.1, "binding_energy_eV": {"r²SCAN": 692.57, "HSE06": 692.49, "PBEsol": 692.42}, "in_r²SCAN": {"bader_charge_without_and_with_the_hole_e": [-0.91, -0.12], "correction_for_the_hole's_images_already_included_eV": 2.69}}], "agreement_of_the_functionals": {"shifts_whose_sign_they_agree_on": 3, "shifts_whose_sign_they_disagree_on": 0, "their_mean_span": "0.05 eV, or 4% of the shifts' mean size"}, "clean_face's_top_atoms'_binding_energies_in_r²SCAN_eV": ["F bonded to Si, 0.0 Å deep: 691.65"], "structure": {"about": "In Å, with z along the outward normal. The atoms with lines are numbered, and the rest of the species and the slab's nearest atoms follow.", "cell_ang": [[10.872, 0.0, 0.0], [0.0, 10.872, 0.0], [0.0, 0.0, 25.0]], "atoms": ["Al1 0.00 0.00 0.00", "C2 0.64 -0.56 1.75", "C3 -1.70 -0.71 -0.70", "F4 1.18 -1.20 -1.20", "H -2.55 -0.17 -0.29", "H -1.85 -1.76 -0.46", "H -1.77 -0.60 -1.80", "C 0.66 1.67 -0.80", "H 0.13 2.54 -0.41", "H 0.50 1.68 -1.89", "H 1.73 1.84 -0.63", "H 0.14 -0.02 2.56", "H 0.47 -1.63 1.93", "H 1.72 -0.38 1.88", "Si 1.42 -1.45 -2.82", "F 3.88 1.74 -1.25", "F -1.77 -3.89 -1.26", "F -2.22 2.18 -1.20", "F 0.78 4.82 -1.26", "F -4.83 -0.80 -1.26", "Si -0.57 3.25 -3.94", "Si -3.27 0.55 -3.94", "Si 2.27 0.44 -3.94", "Si -0.46 -2.29 -3.94", "Si -2.44 2.41 -2.77", "Si 3.12 -3.14 -2.83", "Si 4.12 1.34 -2.79", "F 3.49 -3.52 -1.32", "Si 0.84 1.84 -5.22", "Si -1.37 -4.13 -2.79", "Si -1.86 -0.87 -5.22", "Si -5.09 -0.39 -2.79", "Si 0.37 5.07 -2.79"]}, "run_times": ["the ground state of a slab in VASP, in PBEsol and then r²SCAN, with its answer to a field (93 atoms): 705 s on 16 vCPUs (AMD EPYC).", "the ground state of a slab in VASP, in PBEsol and then r²SCAN and then HSE06 (93 atoms): 727 s on 16 vCPUs (AMD EPYC).", "a core hole of a slab in VASP, in PBEsol and then r²SCAN, 4 runs (93 atoms): 254 to 378 s each on 16 vCPUs (AMD EPYC, Intel Xeon).", "a core hole of a slab in VASP, in PBEsol and then r²SCAN and then HSE06, 4 runs (93 atoms): 356 to 609 s each on 16 vCPUs (AMD EPYC, Intel Xeon)."]}